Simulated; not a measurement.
{"formula": "NaTl2USe4", "space_group": "P2/m", "property": "orbital make-up of the electronic states", "method": {"name": "r²SCAN+rVV10, with Löwdin's projections of the states", "program": "our DFT code", "known_error": "In our tests on 61 crystals, our DFT code and VASP agreed within 0.05 eV on a centre and 1 point on a share nine times in ten, but another choice of orbitals often changes a share by 10 to 60% of itself, and typically moves a centre by 0.1 eV, or by 0.3 for an early metal's d and 0.7 for a metal's p."}, "notes": ["Our DFT code projects the states on free atoms' orbitals, made orthogonal by Löwdin's method, and our own script averages over energy, so counts and shares are approximate.", "A shell's centre is the mean energy of the middle 80% of its filled states, over all its element's atoms, and its marks are the means around their 10% and 90% points. Its count includes its share of the bonds, so a formally empty shell has one too.", "Energies are from the valence-band top, and states are counted down to −12 eV, or −17 for Tl 6s, Tl 6p, U 6d and Se 4p. A shell may have gaps between its marks, so its centre is a mean and needn't be a level. Weight in a distant band can pull a mark far out, and the centre too.", "In reality the 5f states of U are much changed by spin–orbit coupling and by correlation, which are left out, so their figures are only a rough guide.", "The shares of the highest filled and the lowest empty state are means over any states that are degenerate with them. Those within 0.3 eV can differ, since a flatter band nearby can outweigh that state.", "The rest of the states lies in shells that aren't named, such as most elements' outer s, or in no orbital, as between the atoms. Most metals' empty p shells aren't projected on, so their neighbours' counts and shares take in part of that weight.", "The d shell of U is wide enough to take in part of the neighbours' states, so its weight in the filled states can be too high.", "These states are calculated without spin–orbit coupling, which would split Se 4p and Tl 6p.", "The remaining notes are on the crystal's structure and ground state.", "A partly filled 5f shell has several states in r²SCAN, and a calculation can end in one that is up to 0.1 eV per atom above the lowest, with another gap and another ranking of the magnetic orders.", "The ground state's moments on uranium are the spins alone, without the orbital moments that spin–orbit coupling brings. The real moments on uranium, and their order, may be quite different, or they may vanish.", "r²SCAN puts the filled 5f levels of uranium too high and the empty ones too low, so the real gap may be much wider than r²SCAN's.", "With spin–orbit coupling a gap in r²SCAN+rVV10 is usually too narrow, so it needn't be nearer the real one than the gap without.", "r²SCAN+rVV10 can choose the wrong magnetic order, or give one to a crystal that really has none."], "structure": {"cell": {"a": 7.124, "b": 4.215, "c": 7.922, "beta": 107.13}, "sites": [["Na", "1a", 0, 0, 0], ["Tl", "1f", 0, 0.5, 0.5], ["Tl", "1g", 0.5, 0, 0.5], ["U", "1e", 0.5, 0.5, 0], ["Se", "2m", 0.2806, 0, 0.7954], ["Se", "2n", 0.2659, 0.5, 0.209]], "relaxed_in": "r²SCAN+rVV10", "starting_structure": "a calculated one from the Alexandria database"}, "values": {"filled_shells": {"Tl 6s": {"electrons_per_atom": 1.9, "centre_eV": -4.45, "lower_mark_eV": -5.9, "upper_mark_eV": -0.8}, "Tl 6p": {"electrons_per_atom": 1.0, "centre_eV": null, "lower_mark_eV": null, "upper_mark_eV": -1.3}, "U 6d": {"electrons_per_atom": 2.6, "centre_eV": null, "lower_mark_eV": null, "upper_mark_eV": -1.2}, "U 5f": {"electrons_per_atom": 2.8, "centre_eV": -0.96, "lower_mark_eV": -2.1, "upper_mark_eV": -0.4}, "Se 4p": {"electrons_per_atom": 4.5, "centre_eV": -2.0, "lower_mark_eV": -3.8, "upper_mark_eV": -0.8}}, "shares_within_0.3_eV_of_the_valence_band_top_percent": {"Se 4p": 52, "U 5f": 20, "Tl 6s": 19, "U 6d": 5, "Tl 6p": 1, "the rest": 2}, "shares_within_0.3_eV_of_the_conduction_band_bottom_percent": {"U 5f": 80, "Se 4p": 12, "Tl 6p": 3, "U 6d": 3, "Tl 6s": 1, "the rest": 2}, "shares_of_the_highest_filled_state_percent": {"Se 4p": 41, "U 5f": 38, "Tl 6s": 18, "the rest": 2}, "shares_of_the_lowest_empty_state_percent": {"U 5f": 80, "U 6d": 7, "Se 4p": 6, "Tl 6p": 5, "the rest": 2}}, "ground_state": {"method": "r²SCAN+rVV10", "program": "our DFT code", "energy_above_hull_meV_per_atom": 17, "magnetic_order": "antiferromagnetic"}, "notes_on_the_results": {"notes": ["Part of Tl 6p lies far down, among the s bands, which pull its lower mark down to −12.1 eV, and can pull its centre too, which comes out at −4.08 eV, so neither is given as a value.", "Part of U 6d lies far down, among the s bands, which pull its lower mark down to −12.4 eV, and can pull its centre too, which comes out at −3.96 eV, so neither is given as a value."]}, "run_times": {"this_property": ["Our DFT code, r²SCAN+rVV10 single point with density of states (16 atoms, 4×4×4 k-mesh, 8×8×8 k-mesh for the density of states, spin-polarised): 1.9 min on 16 vCPUs (Intel Xeon)."]}}